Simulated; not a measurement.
{"formula": "C16H10Cu3N7S3", "space_group": "P1", "property": "electric field gradients and quadrupole couplings", "method": {"name": "r²SCAN+rVV10", "program": "dft", "known_error": "In our tests on 74 crystals, 83 quadrupole couplings of various elements lay typically 10% from the measured ones, and within 25% four times in five, though small ones can be far off."}, "notes": ["The gradients are for atoms at rest. Vzz is the tensor's principal value of largest size. A coupling is the size of eQVzz/h, for the isotope's tabulated quadrupole moment Q (Stone, IAEA, INDC(NDS)-0833, 2021). A site's number counts its element's sites in the structure's order.", "Our tests had no ²H, and no ¹⁴N in a molecule. Where water or a CH₃, NH₃ or NH₄ group turns, a measured coupling is an average, and can be far smaller.", "The remaining notes are on the crystal's structure and ground state.", "r²SCAN+rVV10 puts Cu's and Ag's filled d levels too high, so such a compound's gap is typically 0.6 to 1.1 eV too narrow, and can close."], "caution": "Some of these results are doubtful; see the notes after them.", "values": {"sites": {"Cu1": {"Vzz_1e21_V_per_m2": 4.87, "asymmetry": 0.87, "Vzz_axis": "at 85° to its shortest bond (to N)", "isotope": "63Cu", "quadrupole_coupling_size_MHz": 25.9, "highest_NQR_line_MHz": 14.5}, "Cu2": {"Vzz_1e21_V_per_m2": -5.34, "asymmetry": 0.77, "Vzz_axis": "at 26° to its shortest bond (to N)", "isotope": "63Cu", "quadrupole_coupling_size_MHz": 28.4, "highest_NQR_line_MHz": 15.6}, "Cu3": {"Vzz_1e21_V_per_m2": -3.79, "asymmetry": 0.96, "Vzz_axis": "at 34° to its shortest bond (to N)", "isotope": "63Cu", "quadrupole_coupling_size_MHz": 20.1, "highest_NQR_line_MHz": 11.5}, "C1": {"Vzz_1e21_V_per_m2": -1.69, "asymmetry": 0.52}, "C2": {"Vzz_1e21_V_per_m2": 1.35, "asymmetry": 0.39}, "C3": {"Vzz_1e21_V_per_m2": -2.7, "asymmetry": 0.05}, "C4": {"Vzz_1e21_V_per_m2": -2.24, "asymmetry": 0.14}, "C5": {"Vzz_1e21_V_per_m2": 2.36, "asymmetry": 0.59}, "C6": {"Vzz_1e21_V_per_m2": 3.21, "asymmetry": 0.14}, "C7": {"Vzz_1e21_V_per_m2": 2.83, "asymmetry": 0.13}, "C8": {"Vzz_1e21_V_per_m2": -2.74, "asymmetry": 0.0}, "C9": {"Vzz_1e21_V_per_m2": 2.77, "asymmetry": 0.87}, "C10": {"Vzz_1e21_V_per_m2": -2.66, "asymmetry": 0.06}, "C11": {"Vzz_1e21_V_per_m2": 3.64, "asymmetry": 0.09}, "C12": {"Vzz_1e21_V_per_m2": 2.62, "asymmetry": 0.78}, "C13": {"Vzz_1e21_V_per_m2": 3.33, "asymmetry": 0.12}, "C14": {"Vzz_1e21_V_per_m2": 2.41, "asymmetry": 0.49}, "C15": {"Vzz_1e21_V_per_m2": 2.48, "asymmetry": 0.99}, "C16": {"Vzz_1e21_V_per_m2": 2.7, "asymmetry": 0.75}, "N1": {"Vzz_1e21_V_per_m2": -6.86, "asymmetry": 0.72, "isotope": "14N", "quadrupole_coupling_size_MHz": 3.39, "highest_NQR_line_MHz": 3.15}, "N2": {"Vzz_1e21_V_per_m2": -3.23, "asymmetry": 0.13, "isotope": "14N", "quadrupole_coupling_size_MHz": 1.6, "highest_NQR_line_MHz": 1.25}, "N3": {"Vzz_1e21_V_per_m2": -3.16, "asymmetry": 0.03, "isotope": "14N", "quadrupole_coupling_size_MHz": 1.56, "highest_NQR_line_MHz": 1.19}, "N4": {"Vzz_1e21_V_per_m2": -3.33, "asymmetry": 0.21, "isotope": "14N", "quadrupole_coupling_size_MHz": 1.65, "highest_NQR_line_MHz": 1.32}, "N5": {"Vzz_1e21_V_per_m2": -7.06, "asymmetry": 0.21, "isotope": "14N", "quadrupole_coupling_size_MHz": 3.49, "highest_NQR_line_MHz": 2.8}, "N6": {"Vzz_1e21_V_per_m2": -6.99, "asymmetry": 0.26, "isotope": "14N", "quadrupole_coupling_size_MHz": 3.45, "highest_NQR_line_MHz": 2.81}, "N7": {"Vzz_1e21_V_per_m2": 7.54, "asymmetry": 0.69, "isotope": "14N", "quadrupole_coupling_size_MHz": 3.73, "highest_NQR_line_MHz": 3.44}, "H1": {"Vzz_1e21_V_per_m2": 2.86, "asymmetry": 0.09, "isotope": "2H", "quadrupole_coupling_size_MHz": 0.198, "highest_NQR_line_MHz": 0.152}, "H2": {"Vzz_1e21_V_per_m2": 2.77, "asymmetry": 0.09, "isotope": "2H", "quadrupole_coupling_size_MHz": 0.192, "highest_NQR_line_MHz": 0.148}, "H3": {"Vzz_1e21_V_per_m2": 3.37, "asymmetry": 0.18, "isotope": "2H", "quadrupole_coupling_size_MHz": 0.233, "highest_NQR_line_MHz": 0.185}, "H4": {"Vzz_1e21_V_per_m2": 2.98, "asymmetry": 0.09, "isotope": "2H", "quadrupole_coupling_size_MHz": 0.206, "highest_NQR_line_MHz": 0.159}, "H5": {"Vzz_1e21_V_per_m2": 2.88, "asymmetry": 0.06, "isotope": "2H", "quadrupole_coupling_size_MHz": 0.199, "highest_NQR_line_MHz": 0.152}, "H6": {"Vzz_1e21_V_per_m2": 2.83, "asymmetry": 0.07, "isotope": "2H", "quadrupole_coupling_size_MHz": 0.195, "highest_NQR_line_MHz": 0.15}, "H7": {"Vzz_1e21_V_per_m2": 2.78, "asymmetry": 0.09, "isotope": "2H", "quadrupole_coupling_size_MHz": 0.192, "highest_NQR_line_MHz": 0.148}, "H8": {"Vzz_1e21_V_per_m2": 2.79, "asymmetry": 0.05, "isotope": "2H", "quadrupole_coupling_size_MHz": 0.193, "highest_NQR_line_MHz": 0.147}, "H9": {"Vzz_1e21_V_per_m2": 2.82, "asymmetry": 0.1, "isotope": "2H", "quadrupole_coupling_size_MHz": 0.195, "highest_NQR_line_MHz": 0.151}, "H10": {"Vzz_1e21_V_per_m2": 2.8, "asymmetry": 0.06, "isotope": "2H", "quadrupole_coupling_size_MHz": 0.193, "highest_NQR_line_MHz": 0.148}, "S1": {"Vzz_1e21_V_per_m2": 21.5, "asymmetry": 0.33, "isotope": "33S", "quadrupole_coupling_size_MHz": 36.0, "highest_NQR_line_MHz": 18.3}, "S2": {"Vzz_1e21_V_per_m2": 21.5, "asymmetry": 0.15, "isotope": "33S", "quadrupole_coupling_size_MHz": 36.1, "highest_NQR_line_MHz": 18.1}, "S3": {"Vzz_1e21_V_per_m2": 20.9, "asymmetry": 0.3, "isotope": "33S", "quadrupole_coupling_size_MHz": 35.1, "highest_NQR_line_MHz": 17.8}}}, "structure": {"cell": {"a": 5.733, "b": 8.286, "c": 10.066, "alpha": 86.91, "beta": 84.99, "gamma": 79.47}, "sites": [["Cu", "1a", 0, 0, 0], ["Cu", "1a", 0.0894, 0.117, 0.3281], ["Cu", "1a", 0.7651, 0.8466, 0.6511], ["C", "1a", 0.0105, 0.4853, 0.637], ["C", "1a", 0.222, 0.4033, 0.5721], ["C", "1a", 0.2476, 0.9685, 0.5972], ["C", "1a", 0.2845, 0.5108, 0.4704], ["C", "1a", 0.4882, 0.493, 0.3731], ["C", "1a", 0.5102, 0.5976, 0.2609], ["C", "1a", 0.5045, 0.4256, 0.8872], ["C", "1a", 0.5331, 0.8934, 0.9293], ["C", "1a", 0.6179, 0.2902, 0.9585], ["C", "1a", 0.6195, 0.0107, 0.2603], ["C", "1a", 0.6284, 0.4934, 0.7805], ["C", "1a", 0.6758, 0.3633, 0.3934], ["C", "1a", 0.7167, 0.5677, 0.1766], ["C", "1a", 0.8666, 0.4242, 0.7483], ["C", "1a", 0.8931, 0.4353, 0.2044], ["C", "1a", 0.9662, 0.2886, 0.8257], ["N", "1a", 0.1135, 0.6467, 0.4782], ["N", "1a", 0.3321, 0.9367, 0.9642], ["N", "1a", 0.418, 0.0618, 0.2892], ["N", "1a", 0.4437, 0.917, 0.6215], ["N", "1a", 0.8463, 0.222, 0.928], ["N", "1a", 0.8732, 0.3327, 0.3114], ["N", "1a", 0.9477, 0.6361, 0.5794], ["H", "1a", 0.0557, 0.4075, 0.1398], ["H", "1a", 0.1501, 0.2296, 0.8053], ["H", "1a", 0.1003, 0.7535, 0.4226], ["H", "1a", 0.3133, 0.2802, 0.5931], ["H", "1a", 0.3201, 0.4776, 0.9149], ["H", "1a", 0.3703, 0.7002, 0.2387], ["H", "1a", 0.5265, 0.233, 0.042], ["H", "1a", 0.5422, 0.5979, 0.7224], ["H", "1a", 0.6667, 0.2811, 0.4802], ["H", "1a", 0.7419, 0.6457, 0.0887], ["S", "1a", 0.8144, 0.8314, 0.8779], ["S", "1a", 0.9033, 0.9405, 0.2193], ["S", "1a", 0.9767, 0.0422, 0.5569]], "relaxed_in": "r²SCAN+rVV10", "starting_structure": "a measured one from the Crystallography Open Database"}, "ground_state": {"method": "r²SCAN+rVV10", "program": "dft", "energy_above_hull_meV_per_atom": 249, "magnetic_order": "none"}, "notes_on_the_results": {"notes": ["By Löwdin's projections, Cu1's d orbitals hold 9.73 electrons, and dxy + dx²−y² − (dxz + dyz)/2 − dz² is −0.02, with z along the axis of Vzz; Cu2's d orbitals hold 9.72 electrons, and dxy + dx²−y² − (dxz + dyz)/2 − dz² is +0.09, with z along the axis of Vzz; Cu3's d orbitals hold 9.73 electrons, and dxy + dx²−y² − (dxz + dyz)/2 − dz² is +0.06, with z along the axis of Vzz. These counts move charge from anions to cations, so they compare only between sites with like neighbours, and to about 0.03 electron. A positive imbalance makes Vzz more positive, but uneven p orbitals, which aren't counted, often outweigh it.", "Where the asymmetry is near 1, Vzz's sign and axis say little.", "The remaining notes are on the crystal's structure and ground state.", "Its volume ends 7% smaller than in the measured structure from which it began."]}, "run_times": {"this_property": ["r²SCAN+rVV10 single point with electric field gradients (39 atoms, 84 k-points): 42 s on 16 vCPUs (AMD EPYC).", "r²SCAN+rVV10 single point (39 atoms, 84 k-points): 45 s on 16 vCPUs (AMD EPYC).", "Together these used 23 vCPU-minutes."]}}